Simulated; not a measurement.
{"formula": "Cs3Y3PuSe8", "space_group": "R-3m", "property": "magnetic ground state among collinear orders", "method": {"name": "r²SCAN+rVV10", "program": "dft", "known_error": "On compounds of Ce, Yb and the actinides in our tests, it told rightly whether a magnet has a net moment or is an antiferromagnet in 29 of 41, and gave moments to 30 of 43 that have no magnetic order."}, "notes": ["The moments are spins alone, and a site's is that within a sphere whose radius is about 0.4 of its atom's shortest bond.", "A label such as Se2 counts that element's sites, in the structure's order.", "The values with spin–orbit coupling rest on a further run, with no atom moved and the spins started along c. All the others leave it out. A small change in an actinide's spin doesn't show that the coupling matters little.", "A partly filled 5f shell has several states in r²SCAN, and a calculation can end in one that is up to 0.1 eV per atom above the lowest, with another gap and another ranking of the magnetic orders.", "The moments on plutonium are the spins alone, without the orbital moment, which opposes the spin and is usually as large or larger. The real moments on plutonium, and their order, may be quite different, or they may vanish. With five 5f electrons plutonium's real moment is about 1 μB at most, and with six it is zero, so a larger spin here doesn't mean a larger real moment.", "r²SCAN puts the filled 5f levels of plutonium too high and the empty ones too low, so the real gap may be much wider than r²SCAN's."], "caution": "Some of these results are doubtful; see the notes after them.", "structure": {"cell": {"a": 8.37, "c": 25.184}, "sites": [["Cs", "9d", 0.5, 0, 0.5], ["Y", "9e", 0.5, 0, 0], ["Pu", "3a", 0, 0, 0], ["Se", "6c", 0, 0, 0.2713], ["Se", "18h", 0.1654, 0.8346, 0.0607]], "relaxed_in": "r²SCAN+rVV10", "starting_structure": "a calculated one from the Alexandria database"}, "values": {"magnetic_order": "antiferromagnetic", "kind_of_order_is_decided_in_this_method": false, "net_moment_μB_per_formula_unit": 0.0, "site_moments_μB": {"Pu": [4.19, -4.19], "Se2": [0.06, -0.06]}, "with_spin_orbit": {"sizes_of_spin_moments_μB": {"Pu": 3.97}}, "without_it_on_the_same_k_points": {"sizes_of_spin_moments_μB": {"Pu": 4.19}}, "list_of_orders": [{"order": "the ground state's order (spins opposed in none of the Pu–Pu pairs at 8.37 Å and all at 9.69 Å)", "energy_meV_per_magnetic_atom": -0.4}, {"order": "parallel spins", "energy_meV_per_magnetic_atom": 0}, {"order": "spins opposed in 2/3 of the Pu–Pu pairs at 8.37 Å and 2/3 at 9.69 Å", "energy_meV_per_magnetic_atom": 2.4}, {"order": "spins opposed in 2/3 of the Pu–Pu pairs at 8.37 Å and 1/3 at 9.69 Å", "energy_meV_per_magnetic_atom": 2.6}]}, "ground_state": {"method": "r²SCAN+rVV10", "program": "dft", "energy_above_hull_meV_per_atom": 24}, "notes_on_the_results": {"notes": ["By their coarse meshes of k-points, the list's energies can be several meV off.", "The magnetic order is undecided, since the lowest states are too close to rank with confidence. One of them has a net moment of 4.0 μB per formula unit, and the values are for another. Spins are parallel out to 8.37 Å, and opposed in all of the Pu–Pu pairs at 9.69 Å and in all at 12.80 Å. The spins form alternating (001) layers, 8.4 Å apart. With its spins parallel, the net moment is 4.00 μB per formula unit, which counts the spin outside the spheres too.", "This is the lowest state found from four collinear starts. The list's distances and energies, per Pu, are from rougher runs with fewer k-points, on the structure relaxed from parallel spins. With the full k-points, and relaxed only where that promised a gain, this state lies 0.4 meV per Pu below parallel spins. Relaxing this order promised next to no gain, so its structure is the one to which the parallel start relaxed.", "The ground state's band edges weren't searched for again with spin–orbit coupling, so its gap with that may be too wide."]}}